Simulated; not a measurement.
{"material": "amorphous Be₀.₇Ta₀.₃O₁.₄₅ on 4H-SiC", "family": "amorphous insulators on GaN and silicon carbide", "design": {"channel": "4H-SiC", "host": "Be", "guest": "Ta", "share": 0.3, "nitrogen": 0}, "what": "one periodic stack of amorphous Be₀.₇Ta₀.₃O₁.₄₅ and 4H-SiC(0001), with two interfaces", "formula": "Be33Ta14C120H24O80Si120", "method": "Quenched from the melt with the learned potential PET-MAD, and partly relaxed in r²SCAN with the channel's inner planes held. The barriers use this stack's line-up, HSE06 edges for the channel, and dielectric-dependent PBE0 edges for the vibrating glass. The channel is two mirrored halves, whose backs are capped with hydrogen and face each other across a gap.", "check_against_measurements": {"summary": "Barriers for holes were compared with 18 photoemission values from three groups, mostly of simple oxides on GaN. A change of insulator within one group's values was 0.63 eV off, against 1.03 eV for predicting no change, but among the metal oxides alone it was hardly better than predicting no change. Barriers for electrons failed the same check (1.6 eV off, no better than no change), and oxynitrides, the interface's own dipole and the other properties are unchecked.", "properties": {"barrier for holes": {"bar": "missed, with an error in a change of 0.63 eV, where 0.5 was allowed and predicting no change gives 1.03", "least_change_taken_as_resolved": "0.65 eV"}}, "failed": {"barrier for electrons": "an error in a change of 1.63 eV, against a bar of 0.50 and 1.60 for predicting no change"}}, "known_limit": "Against 12 measured cases on GaN and SiC, ten of this method's conduction edges were within about 0.8 eV, as often high as low. MgO's was about 3 eV too low, and that of an oxide of Al and Ti 1.5 eV too high. So a change in the barrier for electrons between insulators was no better than predicting none.", "caveats": ["By our own rule, a cell is partly crystallised if its cations' strongest Bragg peak is over half a perfect crystal's. Glassy ones have 0.15 to 0.4 of it, and some lie between.", "The hybrid's gaps of these glasses can miss those of real films by about 2 eV either way. Silica's is 9.9 eV against a measured 8.9 (Afanas'ev and Stesmans, 2000), and MgO's barriers on GaN are 2.3 eV for holes and 0.1 for electrons, against a measured 1.2 and 2.8 (Supardan and colleagues, 2019)."], "quench_ps": 15.0, "partly_crystallised": false, "strongest_bragg_peak_of_the_cations": 0.218, "barriers_ev": {"electrons": 1.077, "holes": 2.291}, "r2scan_gap_at_one_k_point_ev": 3.004, "largest_force_left_ev_angstrom": 0.075, "structure_from_learned_potential": {"lattice_angstrom": [[9.228, 5.328, 0.0], [-9.228, 5.328, 0.0], [0.0, 0.0, 44.202]], "sites_fractional": [["Si", 0.0045, 0.5027, 0.6203], ["Si", 0.1607, 0.8311, 0.6187], ["Si", 0.0011, 0.9997, 0.6218], ["Si", 0.1588, 0.3261, 0.6218], ["Si", 0.3325, 0.6731, 0.6188], ["Si", 0.343, 0.1663, 0.6223], ["Si", 0.5011, 0.5054, 0.6221], ["Si", 0.6623, 0.8334, 0.6183], ["Si", 0.5017, 0.9999, 0.619], ["Si", 0.6694, 0.343, 0.6205], ["Si", 0.8311, 0.672, 0.6195], ["Si", 0.8336, 0.1722, 0.6195], ["C", 0.1658, 0.6678, 0.6044], ["C", 0.3331, 0.9973, 0.6062], ["C", 0.1709, 0.1654, 0.6077], ["C", 0.3301, 0.4997, 0.6087], ["C", 0.5, 0.8356, 0.6039], ["C", 0.5013, 0.3391, 0.6069], ["C", 0.6641, 0.6671, 0.6052], ["C", 0.8342, 0.0027, 0.607], ["C", 0.6655, 0.1717, 0.6064], ["C", 0.8372, 0.5056, 0.6066], ["C", 0.9979, 0.8355, 0.605], ["C", 0.9998, 0.3351, 0.6054], ["Si", 0.1663, 0.6667, 0.5625], ["Si", 0.3331, 0.9995, 0.5632], ["Si", 0.1676, 0.1662, 0.5641], ["Si", 0.3326, 0.4993, 0.5641], ["Si", 0.4998, 0.8337, 0.5621], ["Si", 0.5, 0.3346, 0.5637], ["Si", 0.666, 0.6662, 0.5628], ["Si", 0.8341, 0.0005, 0.5635], ["Si", 0.6663, 0.1678, 0.5632], ["Si", 0.8342, 0.5011, 0.5634], ["Si", 0.9995, 0.834, 0.5628], ["Si", 0.0002, 0.3337, 0.563], ["C", 0.1667, 0.5, 0.5489], ["C", 0.3333, 0.8333, 0.5489], ["C", 0.1667, 1.0, 0.5489], ["C", 0.3333, 0.3333, 0.5489], ["C", 0.5, 0.6667, 0.5489], ["C", 0.5, 0.1667, 0.5489], ["C", 0.6667, 0.5, 0.5489], ["C", 0.8333, 0.8333, 0.5489], ["C", 0.6667, 1.0, 0.5489], ["C", 0.8333, 0.3333, 0.5489], ["C", 0.0, 0.6667, 0.5489], ["C", 0.0, 0.1667, 0.5489], ["Si", 0.1667, 0.5, 0.5061], ["Si", 0.3333, 0.8333, 0.5061], ["Si", 0.1667, 1.0, 0.5061], ["Si", 0.3333, 0.3333, 0.5061], ["Si", 0.5, 0.6667, 0.5061], ["Si", 0.5, 0.1667, 0.5061], ["Si", 0.6667, 0.5, 0.5061], ["Si", 0.8333, 0.8333, 0.5061], ["Si", 0.6667, 1.0, 0.5061], ["Si", 0.8333, 0.3333, 0.5061], ["Si", 0.0, 0.6667, 0.5061], ["Si", 0.0, 0.1667, 0.5061], ["C", 0.1667, 0.6667, 0.4918], ["C", 0.3333, 0.0, 0.4918], ["C", 0.1667, 0.1667, 0.4918], ["C", 0.3333, 0.5, 0.4918], ["C", 0.5, 0.8333, 0.4918], ["C", 0.5, 0.3333, 0.4918], ["C", 0.6667, 0.6667, 0.4918], ["C", 0.8333, 0.0, 0.4918], ["C", 0.6667, 0.1667, 0.4918], ["C", 0.8333, 0.5, 0.4918], ["C", 0.0, 0.8333, 0.4918], ["C", 0.0, 0.3333, 0.4918], ["Si", 0.1667, 0.6667, 0.4491], ["Si", 0.3333, 0.0, 0.4491], ["Si", 0.1667, 0.1667, 0.4491], ["Si", 0.3333, 0.5, 0.4491], ["Si", 0.5, 0.8333, 0.4491], ["Si", 0.5, 0.3333, 0.4491], ["Si", 0.6667, 0.6667, 0.4491], ["Si", 0.8333, 0.0, 0.4491], ["Si", 0.6667, 0.1667, 0.4491], ["Si", 0.8333, 0.5, 0.4491], ["Si", 0.0, 0.8333, 0.4491], ["Si", 0.0, 0.3333, 0.4491], ["C", 1.0, 0.5, 0.435], ["C", 0.1667, 0.8333, 0.435], ["C", 0.0, 0.0, 0.435], ["C", 0.1667, 0.3333, 0.435], ["C", 0.3333, 0.6667, 0.435], ["C", 0.3333, 0.1667, 0.435], ["C", 0.5, 0.5, 0.435], ["C", 0.6667, 0.8333, 0.435], ["C", 0.5, 1.0, 0.435], ["C", 0.6667, 0.3333, 0.435], ["C", 0.8333, 0.6667, 0.435], ["C", 0.8333, 0.1667, 0.435], ["Si", 1.0, 0.5, 0.3921], ["Si", 0.1667, 0.8333, 0.3921], ["Si", 0.0, 0.0, 0.3921], ["Si", 0.1667, 0.3333, 0.3921], ["Si", 0.3333, 0.6667, 0.3921], ["Si", 0.3333, 0.1667, 0.3921], ["Si", 0.5, 0.5, 0.3921], ["Si", 0.6667, 0.8333, 0.3921], ["Si", 0.5, 1.0, 0.3921], ["Si", 0.6667, 0.3333, 0.3921], ["Si", 0.8333, 0.6667, 0.3921], ["Si", 0.8333, 0.1667, 0.3921], ["C", 0.1667, 0.6667, 0.3779], ["C", 0.3333, 0.0, 0.3779], ["C", 0.1667, 0.1667, 0.3779], ["C", 0.3333, 0.5, 0.3779], ["C", 0.5, 0.8333, 0.3779], ["C", 0.5, 0.3333, 0.3779], ["C", 0.6667, 0.6667, 0.3779], ["C", 0.8333, 0.0, 0.3779], ["C", 0.6667, 0.1667, 0.3779], ["C", 0.8333, 0.5, 0.3779], ["C", 0.0, 0.8333, 0.3779], ["C", 0.0, 0.3333, 0.3779], ["H", 0.1667, 0.6667, 0.3537], ["H", 0.3333, 0.0, 0.3537], ["H", 0.1667, 0.1667, 0.3537], ["H", 0.3333, 0.5, 0.3537], ["H", 0.5, 0.8333, 0.3537], ["H", 0.5, 0.3333, 0.3537], ["H", 0.6667, 0.6667, 0.3537], ["H", 0.8333, 0.0, 0.3537], ["H", 0.6667, 0.1667, 0.3537], ["H", 0.8333, 0.5, 0.3537], ["H", 0.0, 0.8333, 0.3537], ["H", 0.0, 0.3333, 0.3537], ["Si", 0.0034, 0.5038, 0.0015], ["Si", 0.1706, 0.8375, 0.9979], ["Si", 0.9991, 0.9964, 0.9999], ["Si", 0.1686, 0.3387, 0.9994], ["Si", 0.3352, 0.6697, 0.0013], ["Si", 0.333, 0.1727, 0.9981], ["Si", 0.4988, 0.5033, 0.9996], ["Si", 0.6684, 0.8345, 0.0012], ["Si", 0.5046, 0.0089, 0.9987], ["Si", 0.6713, 0.3378, 0.001], ["Si", 0.834, 0.6677, 0.0003], ["Si", 0.8345, 0.1683, 1.0], ["C", 0.1695, 0.6711, 0.0146], ["C", 0.336, 0.0062, 0.0126], ["C", 0.1654, 0.1684, 0.013], ["C", 0.3342, 0.5022, 0.0151], ["C", 0.5022, 0.839, 0.0137], ["C", 0.5016, 0.3369, 0.0132], ["C", 0.6666, 0.667, 0.0146], ["C", 0.8347, 0.0019, 0.0141], ["C", 0.6697, 0.1708, 0.0148], ["C", 0.8359, 0.5033, 0.0148], ["C", 0.0019, 0.8326, 0.0142], ["C", 0.0011, 0.3345, 0.0141], ["Si", 0.1672, 0.6678, 0.057], ["Si", 0.3338, 0.0014, 0.056], ["Si", 0.1665, 0.1669, 0.0563], ["Si", 0.3334, 0.5001, 0.0572], ["Si", 0.5003, 0.8347, 0.0568], ["Si", 0.5, 0.3337, 0.0565], ["Si", 0.6664, 0.6664, 0.0571], ["Si", 0.8337, 0.0005, 0.057], ["Si", 0.6669, 0.1672, 0.0571], ["Si", 0.8338, 0.5007, 0.0573], ["Si", 0.0006, 0.833, 0.0567], ["Si", 0.0003, 0.3333, 0.0569], ["C", 0.1667, 0.5, 0.0711], ["C", 0.3333, 0.8333, 0.0711], ["C", 0.1667, 1.0, 0.0711], ["C", 0.3333, 0.3333, 0.0711], ["C", 0.5, 0.6667, 0.0711], ["C", 0.5, 0.1667, 0.0711], ["C", 0.6667, 0.5, 0.0711], ["C", 0.8333, 0.8333, 0.0711], ["C", 0.6667, 1.0, 0.0711], ["C", 0.8333, 0.3333, 0.0711], ["C", 0.0, 0.6667, 0.0711], ["C", 0.0, 0.1667, 0.0711], ["Si", 0.1667, 0.5, 0.1139], ["Si", 0.3333, 0.8333, 0.1139], ["Si", 0.1667, 1.0, 0.1139], ["Si", 0.3333, 0.3333, 0.1139], ["Si", 0.5, 0.6667, 0.1139], ["Si", 0.5, 0.1667, 0.1139], ["Si", 0.6667, 0.5, 0.1139], ["Si", 0.8333, 0.8333, 0.1139], ["Si", 0.6667, 1.0, 0.1139], ["Si", 0.8333, 0.3333, 0.1139], ["Si", 0.0, 0.6667, 0.1139], ["Si", 0.0, 0.1667, 0.1139], ["C", 0.1667, 0.6667, 0.1282], ["C", 0.3333, 0.0, 0.1282], ["C", 0.1667, 0.1667, 0.1282], ["C", 0.3333, 0.5, 0.1282], ["C", 0.5, 0.8333, 0.1282], ["C", 0.5, 0.3333, 0.1282], ["C", 0.6667, 0.6667, 0.1282], ["C", 0.8333, 0.0, 0.1282], ["C", 0.6667, 0.1667, 0.1282], ["C", 0.8333, 0.5, 0.1282], ["C", 0.0, 0.8333, 0.1282], ["C", 0.0, 0.3333, 0.1282], ["Si", 0.1667, 0.6667, 0.1709], ["Si", 0.3333, 0.0, 0.1709], ["Si", 0.1667, 0.1667, 0.1709], ["Si", 0.3333, 0.5, 0.1709], ["Si", 0.5, 0.8333, 0.1709], ["Si", 0.5, 0.3333, 0.1709], ["Si", 0.6667, 0.6667, 0.1709], ["Si", 0.8333, 0.0, 0.1709], ["Si", 0.6667, 0.1667, 0.1709], ["Si", 0.8333, 0.5, 0.1709], ["Si", 0.0, 0.8333, 0.1709], ["Si", 0.0, 0.3333, 0.1709], ["C", 1.0, 0.5, 0.185], ["C", 0.1667, 0.8333, 0.185], ["C", 0.0, 0.0, 0.185], ["C", 0.1667, 0.3333, 0.185], ["C", 0.3333, 0.6667, 0.185], ["C", 0.3333, 0.1667, 0.185], ["C", 0.5, 0.5, 0.185], ["C", 0.6667, 0.8333, 0.185], ["C", 0.5, 1.0, 0.185], ["C", 0.6667, 0.3333, 0.185], ["C", 0.8333, 0.6667, 0.185], ["C", 0.8333, 0.1667, 0.185], ["Si", 1.0, 0.5, 0.2279], ["Si", 0.1667, 0.8333, 0.2279], ["Si", 0.0, 0.0, 0.2279], ["Si", 0.1667, 0.3333, 0.2279], ["Si", 0.3333, 0.6667, 0.2279], ["Si", 0.3333, 0.1667, 0.2279], ["Si", 0.5, 0.5, 0.2279], ["Si", 0.6667, 0.8333, 0.2279], ["Si", 0.5, 1.0, 0.2279], ["Si", 0.6667, 0.3333, 0.2279], ["Si", 0.8333, 0.6667, 0.2279], ["Si", 0.8333, 0.1667, 0.2279], ["C", 0.1667, 0.6667, 0.2421], ["C", 0.3333, 0.0, 0.2421], ["C", 0.1667, 0.1667, 0.2421], ["C", 0.3333, 0.5, 0.2421], ["C", 0.5, 0.8333, 0.2421], ["C", 0.5, 0.3333, 0.2421], ["C", 0.6667, 0.6667, 0.2421], ["C", 0.8333, 0.0, 0.2421], ["C", 0.6667, 0.1667, 0.2421], ["C", 0.8333, 0.5, 0.2421], ["C", 0.0, 0.8333, 0.2421], ["C", 0.0, 0.3333, 0.2421], ["H", 0.1667, 0.6667, 0.2663], ["H", 0.3333, 0.0, 0.2663], ["H", 0.1667, 0.1667, 0.2663], ["H", 0.3333, 0.5, 0.2663], ["H", 0.5, 0.8333, 0.2663], ["H", 0.5, 0.3333, 0.2663], ["H", 0.6667, 0.6667, 0.2663], ["H", 0.8333, 0.0, 0.2663], ["H", 0.6667, 0.1667, 0.2663], ["H", 0.8333, 0.5, 0.2663], ["H", 0.0, 0.8333, 0.2663], ["H", 0.0, 0.3333, 0.2663], ["O", 0.3393, 0.667, 0.9642], ["O", 0.6968, 0.742, 0.7055], ["O", 0.7097, 0.0622, 0.7571], ["O", 0.3335, 0.7084, 0.6553], ["Be", 0.4344, 0.0781, 0.6792], ["O", 0.3295, 0.3801, 0.8538], ["O", 0.3773, 0.3012, 0.7665], ["O", 0.1226, 0.3039, 0.763], ["Be", 0.951, 0.5533, 0.7778], ["O", 0.6847, 0.3727, 0.6574], ["O", 0.0242, 0.3804, 0.909], ["O", 0.3572, 0.7308, 0.8423], ["O", 0.6688, 0.8209, 0.9642], ["Ta", 0.8555, 0.8451, 0.9314], ["Be", 0.196, 0.993, 0.8486], ["Ta", 0.3788, 0.5578, 0.8351], ["Ta", 0.6999, 0.2108, 0.7742], ["Be", 0.682, 0.0923, 0.6769], ["Be", 0.4525, 0.4699, 0.6914], ["Be", 0.5063, 0.9926, 0.9253], ["Be", 0.4922, 0.8273, 0.6696], ["O", 0.9001, 0.6411, 0.7572], ["Be", 0.7702, 0.6675, 0.7625], ["O", 0.995, 0.9788, 0.6591], ["Be", 0.1748, 0.6849, 0.6676], ["O", 0.1722, 0.0405, 0.8169], ["O", 0.8296, 0.1809, 0.6565], ["O", 0.1782, 0.688, 0.9161], ["Ta", 0.0688, 0.29, 0.8726], ["O", 0.2916, 0.1107, 0.871], ["Ta", 0.6958, 0.8832, 0.7294], ["O", 0.7739, 0.5004, 0.9126], ["O", 0.6996, 0.1963, 0.8174], ["Be", 0.9839, 0.8195, 0.6695], ["O", 0.688, 0.147, 0.917], ["Be", 0.7396, 0.2344, 0.8861], ["O", 0.6666, 0.7004, 0.9143], ["O", 0.1928, 0.5692, 0.7563], ["O", 0.5329, 0.0417, 0.9623], ["Be", 0.3623, 0.2522, 0.8531], ["O", 0.8537, 0.0055, 0.9155], ["O", 0.5352, 0.4114, 0.7109], ["Be", 0.5419, 0.3993, 0.75], ["O", 0.7768, 0.8184, 0.7635], ["O", 0.6112, 0.5498, 0.7657], ["Be", 0.0079, 0.0345, 0.8212], ["O", 0.5167, 0.8526, 0.9175], ["O", 0.3525, 0.5078, 0.7096], ["O", 0.4799, 0.0291, 0.8559], ["O", 0.0412, 0.6177, 0.8067], ["O", 0.6571, 0.9427, 0.8406], ["O", 0.1719, 0.2481, 0.9046], ["Ta", 0.1221, 0.6556, 0.8444], ["Be", 0.0639, 0.4102, 0.7605], ["O", 0.6906, 0.3443, 0.9635], ["Be", 0.8035, 0.1029, 0.9294], ["O", 0.6299, 0.8112, 0.6549], ["O", 0.8787, 0.5088, 0.7058], ["O", 0.1562, 0.4758, 0.8505], ["Be", 0.0098, 0.1382, 0.7602], ["Be", 0.4941, 0.8984, 0.8467], ["O", 0.9562, 0.7877, 0.9071], ["O", 0.8193, 0.1681, 0.9629], ["O", 0.1869, 0.0172, 0.7588], ["O", 0.3722, 0.5155, 0.7929], ["Be", 0.6341, 0.391, 0.8955], ["Ta", 0.1509, 0.524, 0.9346], ["O", 0.9394, 0.0469, 0.7299], ["O", 0.0133, 0.5065, 0.9646], ["Be", 0.7639, 0.5008, 0.9464], ["O", 0.4775, 0.0897, 0.7791], ["Be", 0.2788, 0.3726, 0.7721], ["O", 0.4547, 0.2408, 0.8254], ["Be", 0.2335, 0.8468, 0.9296], ["Be", 0.5665, 0.194, 0.843], ["O", 0.1676, 0.6448, 0.7021], ["Be", 0.751, 0.1107, 0.8401], ["Be", 0.0156, 0.4864, 0.6933], ["O", 0.4857, 0.506, 0.9623], ["O", 0.4844, 0.3628, 0.9082], ["Ta", 0.3304, 0.3334, 0.9314], ["O", 0.3277, 0.2001, 0.9614], ["O", 0.9947, 0.335, 0.7069], ["O", 0.5175, 0.9899, 0.6571], ["O", 0.5059, 0.7346, 0.754], ["O", 0.8241, 0.6971, 0.6566], ["O", 0.7608, 0.0305, 0.6971], ["O", 0.035, 0.5222, 0.6569], ["Be", 0.851, 0.9089, 0.7913], ["O", 0.9808, 0.9671, 0.9638], ["O", 0.1195, 0.2915, 0.6574], ["Ta", 0.1565, 0.0052, 0.7176], ["O", 0.3366, 0.527, 0.9169], ["O", 0.1819, 0.8463, 0.8526], ["O", 0.1796, 0.8431, 0.962], ["O", 0.3622, 0.9757, 0.9133], ["O", 0.8549, 0.8698, 0.8246], ["O", 0.8192, 0.6519, 0.9632], ["Ta", 0.6792, 0.3647, 0.7002], ["Be", 0.7075, 0.8299, 0.8379], ["O", 0.3176, 0.0047, 0.7045], ["O", 0.13, 0.8057, 0.6556], ["Ta", 0.5104, 0.6955, 0.9339], ["O", 0.167, 0.1742, 0.7029], ["O", 0.003, 0.8114, 0.706], ["O", 0.3837, 0.1609, 0.6572], ["O", 0.0401, 0.145, 0.8475], ["O", 0.6475, 0.2938, 0.8718], ["O", 0.5238, 0.5316, 0.6597], ["Ta", 0.3287, 0.6527, 0.7251], ["Be", 0.6785, 0.7023, 0.6706], ["O", 0.9585, 0.0679, 0.7901], ["Be", 0.371, 0.0268, 0.8806], ["Be", 0.5154, 0.6157, 0.7719], ["Be", 0.9408, 0.6611, 0.7232], ["O", 0.5737, 0.6671, 0.8405], ["O", 0.9655, 0.5814, 0.8694], ["Ta", 0.3381, 0.1344, 0.7899], ["Ta", 0.983, 0.1715, 0.6902], ["Be", 0.9056, 0.6273, 0.8959], ["O", 0.9053, 0.3824, 0.7708], ["Be", 0.6805, 0.193, 0.9512], ["O", 0.6078, 0.1667, 0.6965], ["O", 0.493, 0.8298, 0.7055], ["O", 0.8541, 0.2137, 0.8666], ["O", 0.6475, 0.3266, 0.7476], ["O", 0.1804, 0.3601, 0.9623]]}, "structure_after_r2scan": {"lattice_angstrom": [[9.228, 5.328, 0.0], [-9.228, 5.328, 0.0], [0.0, 0.0, 44.202]], "sites_fractional": [["Si", 0.0036, 0.5002, 0.6201], ["Si", 0.1599, 0.8285, 0.6187], ["Si", 0.0004, 0.9972, 0.6217], ["Si", 0.1581, 0.3238, 0.6216], ["Si", 0.3316, 0.6705, 0.6187], ["Si", 0.3423, 0.164, 0.6221], ["Si", 0.5001, 0.5023, 0.6219], ["Si", 0.6613, 0.8306, 0.6183], ["Si", 0.501, 0.9975, 0.6191], ["Si", 0.6684, 0.34, 0.6205], ["Si", 0.8303, 0.6692, 0.6192], ["Si", 0.8328, 0.1691, 0.6194], ["C", 0.1651, 0.6657, 0.6044], ["C", 0.3321, 0.9949, 0.6062], ["C", 0.1703, 0.1635, 0.6077], ["C", 0.3294, 0.4977, 0.6087], ["C", 0.4993, 0.8335, 0.6039], ["C", 0.5007, 0.3366, 0.6068], ["C", 0.6634, 0.6649, 0.605], ["C", 0.8332, 0.0001, 0.607], ["C", 0.6651, 0.1694, 0.6065], ["C", 0.8362, 0.5031, 0.6067], ["C", 0.9973, 0.8334, 0.605], ["C", 0.9988, 0.3326, 0.6054], ["Si", 0.1663, 0.6664, 0.5625], ["Si", 0.3329, 0.9988, 0.5633], ["Si", 0.1676, 0.1657, 0.5641], ["Si", 0.3324, 0.4989, 0.5641], ["Si", 0.4996, 0.8334, 0.5622], ["Si", 0.4999, 0.3342, 0.5637], ["Si", 0.6658, 0.6658, 0.5628], ["Si", 0.8338, 1.0, 0.5635], ["Si", 0.6662, 0.1675, 0.5632], ["Si", 0.8341, 0.5007, 0.5634], ["Si", 0.9995, 0.8337, 0.5628], ["Si", 0.9999, 0.3334, 0.563], ["C", 0.1667, 0.5, 0.5489], ["C", 0.3333, 0.8333, 0.5489], ["C", 0.1667, 1.0, 0.5489], ["C", 0.3333, 0.3333, 0.5489], ["C", 0.5, 0.6667, 0.5489], ["C", 0.5, 0.1667, 0.5489], ["C", 0.6667, 0.5, 0.5489], ["C", 0.8333, 0.8333, 0.5489], ["C", 0.6667, 1.0, 0.5489], ["C", 0.8333, 0.3333, 0.5489], ["C", 0.0, 0.6667, 0.5489], ["C", 0.0, 0.1667, 0.5489], ["Si", 0.1667, 0.5, 0.5061], ["Si", 0.3333, 0.8333, 0.5061], ["Si", 0.1667, 1.0, 0.5061], ["Si", 0.3333, 0.3333, 0.5061], ["Si", 0.5, 0.6667, 0.5061], ["Si", 0.5, 0.1667, 0.5061], ["Si", 0.6667, 0.5, 0.5061], ["Si", 0.8333, 0.8333, 0.5061], ["Si", 0.6667, 1.0, 0.5061], ["Si", 0.8333, 0.3333, 0.5061], ["Si", 0.0, 0.6667, 0.5061], ["Si", 0.0, 0.1667, 0.5061], ["C", 0.1667, 0.6667, 0.4918], ["C", 0.3333, 0.0, 0.4918], ["C", 0.1667, 0.1667, 0.4918], ["C", 0.3333, 0.5, 0.4918], ["C", 0.5, 0.8333, 0.4918], ["C", 0.5, 0.3333, 0.4918], ["C", 0.6667, 0.6667, 0.4918], ["C", 0.8333, 0.0, 0.4918], ["C", 0.6667, 0.1667, 0.4918], ["C", 0.8333, 0.5, 0.4918], ["C", 0.0, 0.8333, 0.4918], ["C", 0.0, 0.3333, 0.4918], ["Si", 0.1667, 0.6667, 0.4491], ["Si", 0.3333, 0.0, 0.4491], ["Si", 0.1667, 0.1667, 0.4491], ["Si", 0.3333, 0.5, 0.4491], ["Si", 0.5, 0.8333, 0.4491], ["Si", 0.5, 0.3333, 0.4491], ["Si", 0.6667, 0.6667, 0.4491], ["Si", 0.8333, 0.0, 0.4491], ["Si", 0.6667, 0.1667, 0.4491], ["Si", 0.8333, 0.5, 0.4491], ["Si", 0.0, 0.8333, 0.4491], ["Si", 0.0, 0.3333, 0.4491], ["C", 1.0, 0.5, 0.435], ["C", 0.1667, 0.8333, 0.435], ["C", 0.0, 0.0, 0.435], ["C", 0.1667, 0.3333, 0.435], ["C", 0.3333, 0.6667, 0.435], ["C", 0.3333, 0.1667, 0.435], ["C", 0.5, 0.5, 0.435], ["C", 0.6667, 0.8333, 0.435], ["C", 0.5, 1.0, 0.435], ["C", 0.6667, 0.3333, 0.435], ["C", 0.8333, 0.6667, 0.435], ["C", 0.8333, 0.1667, 0.435], ["Si", 1.0, 0.5, 0.3921], ["Si", 0.1667, 0.8333, 0.3921], ["Si", 0.0, 0.0, 0.3921], ["Si", 0.1667, 0.3333, 0.3921], ["Si", 0.3333, 0.6667, 0.3921], ["Si", 0.3333, 0.1667, 0.3921], ["Si", 0.5, 0.5, 0.3921], ["Si", 0.6667, 0.8333, 0.3921], ["Si", 0.5, 1.0, 0.3921], ["Si", 0.6667, 0.3333, 0.3921], ["Si", 0.8333, 0.6667, 0.3921], ["Si", 0.8333, 0.1667, 0.3921], ["C", 0.1667, 0.6667, 0.3779], ["C", 0.3333, 0.0, 0.3779], ["C", 0.1667, 0.1667, 0.3779], ["C", 0.3333, 0.5, 0.3779], ["C", 0.5, 0.8333, 0.3779], ["C", 0.5, 0.3333, 0.3779], ["C", 0.6667, 0.6667, 0.3779], ["C", 0.8333, 0.0, 0.3779], ["C", 0.6667, 0.1667, 0.3779], ["C", 0.8333, 0.5, 0.3779], ["C", 0.0, 0.8333, 0.3779], ["C", 0.0, 0.3333, 0.3779], ["H", 0.1667, 0.6667, 0.3537], ["H", 0.3333, 0.0, 0.3537], ["H", 0.1667, 0.1667, 0.3537], ["H", 0.3333, 0.5, 0.3537], ["H", 0.5, 0.8333, 0.3537], ["H", 0.5, 0.3333, 0.3537], ["H", 0.6667, 0.6667, 0.3537], ["H", 0.8333, 0.0, 0.3537], ["H", 0.6667, 0.1667, 0.3537], ["H", 0.8333, 0.5, 0.3537], ["H", 0.0, 0.8333, 0.3537], ["H", 0.0, 0.3333, 0.3537], ["Si", 0.0025, 0.5011, 0.0015], ["Si", 0.169, 0.8338, 0.9979], ["Si", 0.9976, 0.9934, 0.9998], ["Si", 0.1674, 0.3356, 0.9995], ["Si", 0.3335, 0.6666, 0.0012], ["Si", 0.3315, 0.1692, 0.9985], ["Si", 0.4976, 0.5001, 0.9996], ["Si", 0.6673, 0.8317, 0.0012], ["Si", 0.503, 0.0055, 0.999], ["Si", 0.6699, 0.335, 0.001], ["Si", 0.8326, 0.6648, 0.0002], ["Si", 0.8335, 0.1656, 0.0001], ["C", 0.1685, 0.6684, 0.0145], ["C", 0.3344, 0.003, 0.0126], ["C", 0.164, 0.1655, 0.0129], ["C", 0.3333, 0.4997, 0.0149], ["C", 0.501, 0.836, 0.0134], ["C", 0.5006, 0.3341, 0.0131], ["C", 0.6658, 0.6647, 0.0145], ["C", 0.8337, 0.9993, 0.014], ["C", 0.6685, 0.1682, 0.0147], ["C", 0.835, 0.5008, 0.0146], ["C", 0.0009, 0.8302, 0.0139], ["C", 0.0001, 0.3322, 0.014], ["Si", 0.167, 0.6673, 0.0569], ["Si", 0.3334, 0.0007, 0.056], ["Si", 0.1659, 0.1662, 0.0563], ["Si", 0.3332, 0.4997, 0.0571], ["Si", 0.5, 0.8341, 0.0567], ["Si", 0.4998, 0.3333, 0.0565], ["Si", 0.6662, 0.6659, 0.057], ["Si", 0.8335, 1.0, 0.0569], ["Si", 0.6668, 0.1668, 0.0571], ["Si", 0.8338, 0.5004, 0.0572], ["Si", 0.0003, 0.8324, 0.0566], ["Si", 0.0001, 0.3328, 0.0569], ["C", 0.1667, 0.5, 0.0711], ["C", 0.3333, 0.8333, 0.0711], ["C", 0.1667, 1.0, 0.0711], ["C", 0.3333, 0.3333, 0.0711], ["C", 0.5, 0.6667, 0.0711], ["C", 0.5, 0.1667, 0.0711], ["C", 0.6667, 0.5, 0.0711], ["C", 0.8333, 0.8333, 0.0711], ["C", 0.6667, 1.0, 0.0711], ["C", 0.8333, 0.3333, 0.0711], ["C", 0.0, 0.6667, 0.0711], ["C", 0.0, 0.1667, 0.0711], ["Si", 0.1667, 0.5, 0.1139], ["Si", 0.3333, 0.8333, 0.1139], ["Si", 0.1667, 1.0, 0.1139], ["Si", 0.3333, 0.3333, 0.1139], ["Si", 0.5, 0.6667, 0.1139], ["Si", 0.5, 0.1667, 0.1139], ["Si", 0.6667, 0.5, 0.1139], ["Si", 0.8333, 0.8333, 0.1139], ["Si", 0.6667, 1.0, 0.1139], ["Si", 0.8333, 0.3333, 0.1139], ["Si", 0.0, 0.6667, 0.1139], ["Si", 0.0, 0.1667, 0.1139], ["C", 0.1667, 0.6667, 0.1282], ["C", 0.3333, 0.0, 0.1282], ["C", 0.1667, 0.1667, 0.1282], ["C", 0.3333, 0.5, 0.1282], ["C", 0.5, 0.8333, 0.1282], ["C", 0.5, 0.3333, 0.1282], ["C", 0.6667, 0.6667, 0.1282], ["C", 0.8333, 0.0, 0.1282], ["C", 0.6667, 0.1667, 0.1282], ["C", 0.8333, 0.5, 0.1282], ["C", 0.0, 0.8333, 0.1282], ["C", 0.0, 0.3333, 0.1282], ["Si", 0.1667, 0.6667, 0.1709], ["Si", 0.3333, 0.0, 0.1709], ["Si", 0.1667, 0.1667, 0.1709], ["Si", 0.3333, 0.5, 0.1709], ["Si", 0.5, 0.8333, 0.1709], ["Si", 0.5, 0.3333, 0.1709], ["Si", 0.6667, 0.6667, 0.1709], ["Si", 0.8333, 0.0, 0.1709], ["Si", 0.6667, 0.1667, 0.1709], ["Si", 0.8333, 0.5, 0.1709], ["Si", 0.0, 0.8333, 0.1709], ["Si", 0.0, 0.3333, 0.1709], ["C", 1.0, 0.5, 0.185], ["C", 0.1667, 0.8333, 0.185], ["C", 0.0, 0.0, 0.185], ["C", 0.1667, 0.3333, 0.185], ["C", 0.3333, 0.6667, 0.185], ["C", 0.3333, 0.1667, 0.185], ["C", 0.5, 0.5, 0.185], ["C", 0.6667, 0.8333, 0.185], ["C", 0.5, 1.0, 0.185], ["C", 0.6667, 0.3333, 0.185], ["C", 0.8333, 0.6667, 0.185], ["C", 0.8333, 0.1667, 0.185], ["Si", 1.0, 0.5, 0.2279], ["Si", 0.1667, 0.8333, 0.2279], ["Si", 0.0, 0.0, 0.2279], ["Si", 0.1667, 0.3333, 0.2279], ["Si", 0.3333, 0.6667, 0.2279], ["Si", 0.3333, 0.1667, 0.2279], ["Si", 0.5, 0.5, 0.2279], ["Si", 0.6667, 0.8333, 0.2279], ["Si", 0.5, 1.0, 0.2279], ["Si", 0.6667, 0.3333, 0.2279], ["Si", 0.8333, 0.6667, 0.2279], ["Si", 0.8333, 0.1667, 0.2279], ["C", 0.1667, 0.6667, 0.2421], ["C", 0.3333, 0.0, 0.2421], ["C", 0.1667, 0.1667, 0.2421], ["C", 0.3333, 0.5, 0.2421], ["C", 0.5, 0.8333, 0.2421], ["C", 0.5, 0.3333, 0.2421], ["C", 0.6667, 0.6667, 0.2421], ["C", 0.8333, 0.0, 0.2421], ["C", 0.6667, 0.1667, 0.2421], ["C", 0.8333, 0.5, 0.2421], ["C", 0.0, 0.8333, 0.2421], ["C", 0.0, 0.3333, 0.2421], ["H", 0.1667, 0.6667, 0.2663], ["H", 0.3333, 0.0, 0.2663], ["H", 0.1667, 0.1667, 0.2663], ["H", 0.3333, 0.5, 0.2663], ["H", 0.5, 0.8333, 0.2663], ["H", 0.5, 0.3333, 0.2663], ["H", 0.6667, 0.6667, 0.2663], ["H", 0.8333, 0.0, 0.2663], ["H", 0.6667, 0.1667, 0.2663], ["H", 0.8333, 0.5, 0.2663], ["H", 0.0, 0.8333, 0.2663], ["H", 0.0, 0.3333, 0.2663], ["O", 0.3363, 0.661, 0.9639], ["O", 0.696, 0.733, 0.7051], ["O", 0.711, 0.0536, 0.7566], ["O", 0.332, 0.7061, 0.6553], ["Be", 0.4314, 0.0723, 0.6787], ["O", 0.3427, 0.37, 0.8526], ["O", 0.3764, 0.2893, 0.7668], ["O", 0.1215, 0.2929, 0.7627], ["Be", 0.951, 0.5421, 0.7782], ["O", 0.683, 0.3678, 0.6576], ["O", 0.0191, 0.3686, 0.9095], ["O", 0.3567, 0.7152, 0.8439], ["O", 0.6674, 0.8164, 0.9639], ["Ta", 0.8535, 0.8395, 0.9314], ["Be", 0.1948, 0.9792, 0.8481], ["Ta", 0.3806, 0.5433, 0.8351], ["Ta", 0.6986, 0.1991, 0.7743], ["Be", 0.6832, 0.0866, 0.6772], ["Be", 0.4515, 0.4627, 0.6912], ["Be", 0.5026, 0.9846, 0.9262], ["Be", 0.4905, 0.8223, 0.6696], ["O", 0.8993, 0.6307, 0.7577], ["Be", 0.7684, 0.6567, 0.763], ["O", 0.9946, 0.9756, 0.6592], ["Be", 0.1735, 0.6812, 0.6676], ["O", 0.1704, 0.028, 0.8166], ["O", 0.8287, 0.1747, 0.6565], ["O", 0.1757, 0.6772, 0.9156], ["Ta", 0.0584, 0.273, 0.8735], ["O", 0.2913, 0.0962, 0.8704], ["Ta", 0.694, 0.8723, 0.7291], ["O", 0.7715, 0.4929, 0.9124], ["O", 0.6963, 0.1803, 0.8174], ["Be", 0.9815, 0.8132, 0.6695], ["O", 0.6848, 0.14, 0.9174], ["Be", 0.7335, 0.2224, 0.8863], ["O", 0.6648, 0.6949, 0.9138], ["O", 0.19, 0.5591, 0.756], ["O", 0.5308, 0.0367, 0.9624], ["Be", 0.3659, 0.2378, 0.8528], ["O", 0.8518, 0.0008, 0.9153], ["O", 0.532, 0.4018, 0.7109], ["Be", 0.5404, 0.3881, 0.7505], ["O", 0.776, 0.8078, 0.7633], ["O", 0.6089, 0.5395, 0.7656], ["Be", 0.0073, 0.0235, 0.8211], ["O", 0.5138, 0.8455, 0.9175], ["O", 0.3509, 0.5018, 0.709], ["O", 0.4827, 0.0153, 0.8566], ["O", 0.043, 0.603, 0.8073], ["O", 0.6556, 0.9264, 0.8407], ["O", 0.1721, 0.2406, 0.9044], ["Ta", 0.1219, 0.6413, 0.8452], ["Be", 0.0635, 0.4001, 0.7608], ["O", 0.6892, 0.3397, 0.9633], ["Be", 0.8019, 0.098, 0.93], ["O", 0.6272, 0.8056, 0.6549], ["O", 0.8778, 0.5022, 0.7058], ["O", 0.1544, 0.457, 0.8512], ["Be", 0.0083, 0.1278, 0.7599], ["Be", 0.4934, 0.8819, 0.8478], ["O", 0.9531, 0.7809, 0.9068], ["O", 0.8178, 0.1642, 0.963], ["O", 0.1846, 0.0074, 0.7581], ["O", 0.3686, 0.5039, 0.7925], ["Be", 0.6313, 0.3808, 0.8957], ["Ta", 0.1484, 0.5142, 0.935], ["O", 0.9417, 0.0371, 0.7294], ["O", 0.0124, 0.5021, 0.9644], ["Be", 0.7619, 0.4956, 0.9464], ["O", 0.4752, 0.0752, 0.778], ["Be", 0.2774, 0.36, 0.7724], ["O", 0.455, 0.2225, 0.8249], ["Be", 0.2296, 0.8357, 0.9297], ["Be", 0.5647, 0.1792, 0.8431], ["O", 0.1662, 0.6389, 0.702], ["Be", 0.7449, 0.0938, 0.8404], ["Be", 0.0148, 0.481, 0.6929], ["O", 0.4845, 0.5012, 0.962], ["O", 0.4822, 0.3523, 0.9085], ["Ta", 0.3298, 0.3267, 0.9318], ["O", 0.3256, 0.1936, 0.9615], ["O", 0.9939, 0.3289, 0.7064], ["O", 0.5168, 0.9865, 0.6572], ["O", 0.5052, 0.7245, 0.7539], ["O", 0.823, 0.6938, 0.6563], ["O", 0.7611, 0.0225, 0.6971], ["O", 0.0348, 0.5181, 0.6567], ["Be", 0.8517, 0.8979, 0.791], ["O", 0.9788, 0.9629, 0.9635], ["O", 0.1196, 0.2875, 0.6572], ["Ta", 0.152, 0.9987, 0.7171], ["O", 0.3358, 0.5197, 0.9168], ["O", 0.1853, 0.834, 0.852], ["O", 0.1766, 0.8349, 0.9619], ["O", 0.3581, 0.9643, 0.9135], ["O", 0.857, 0.8581, 0.8242], ["O", 0.8168, 0.6477, 0.9628], ["Ta", 0.6782, 0.3581, 0.7004], ["Be", 0.7085, 0.8157, 0.8374], ["O", 0.3136, 0.9984, 0.7038], ["O", 0.1273, 0.8007, 0.6555], ["Ta", 0.509, 0.6896, 0.9341], ["O", 0.168, 0.171, 0.7025], ["O", 0.9997, 0.8027, 0.7061], ["O", 0.3843, 0.1578, 0.657], ["O", 0.0398, 0.1347, 0.8474], ["O", 0.644, 0.2837, 0.8716], ["O", 0.5229, 0.5264, 0.6595], ["Ta", 0.3268, 0.6449, 0.7251], ["Be", 0.6768, 0.6962, 0.67], ["O", 0.9576, 0.0575, 0.7899], ["Be", 0.3687, 0.011, 0.8805], ["Be", 0.5134, 0.6057, 0.7725], ["Be", 0.9403, 0.6535, 0.7235], ["O", 0.576, 0.6541, 0.8382], ["O", 0.9636, 0.5732, 0.8694], ["Ta", 0.3365, 0.1202, 0.7894], ["Ta", 0.9836, 0.1664, 0.6897], ["Be", 0.9031, 0.6201, 0.896], ["O", 0.9049, 0.3723, 0.7709], ["Be", 0.6786, 0.1873, 0.9518], ["O", 0.6094, 0.1613, 0.6968], ["O", 0.4925, 0.8225, 0.7056], ["O", 0.8457, 0.198, 0.8668], ["O", 0.6455, 0.3164, 0.748], ["O", 0.1781, 0.3544, 0.9622]]}, "definitions": "The barrier for holes is the channel's valence edge less the insulator's, and that for electrons is the insulator's conduction edge less the channel's. By our own rule, the glass's valence edge passes over one filled level for every 20 anions, which in oxides usually puts it 0.2 to 0.7 eV under the highest, and with nitrogen can put it further. Its conduction edge passes over up to as many empty levels that are spread over fewer than ten atoms.", "run_times": ["r²SCAN and HSE06 on the channel's crystal (8 atoms): 8 s on 16 vCPUs (Intel Xeon).", "melt, quench and vibrations of the glass with PET-MAD, 6 runs (130 atoms): 1,464 to 1,588 s each on 4 vCPUs (Intel Xeon).", "r²SCAN relaxation of the glass in the DFT code, 6 runs (130 atoms): 190 to 604 s each on 16 vCPUs (AMD EPYC, Intel Xeon).", "levels of the glass in the DFT code, once with HSE06 and twice with dielectric-dependent PBE0, 6 runs (130 atoms): 199 to 455 s each on 16 vCPUs (AMD EPYC, Intel Xeon).", "melt and quench of the insulator on the channel with PET-MAD, 10 runs (295 atoms): 1,295 to 3,525 s each on 16 vCPUs (AMD EPYC, Intel Xeon).", "r²SCAN relaxation of the stack in the DFT code, 10 runs (391 atoms): 182 to 538 s each on 16 vCPUs (AMD EPYC, Intel Xeon)."]}